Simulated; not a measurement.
{"formula": "Sc3MgPd12", "space_group": "P4/mmm", "property": "optical response and colour of a metal", "method": {"name": "r²SCAN", "program": "dft", "known_error": "In our tests on 21 metals, its reflectance near 633 nm missed the measured one by 4 percentage points in the median, but by 19 to 28 in copper, TiN and AuAl₂, and in an earlier test by 38 in VN."}, "notes": ["The spectrum is that of independent particles, without local fields or spin–orbit coupling. The free electrons' damping isn't calculated, but taken as 0.1 eV. The transitions between bands are smeared by 0.1 eV, and their lifetimes, which would smooth peaks and dips, are left out.", "A reflectance is a flat surface's at normal incidence, and the colour is that of its mirror reflection in daylight. They and ε are means over polarisations. The film is free-standing and has that mean ε, and the sunlight is AM1.5G. The sphere is far smaller than the wavelength, and a value for a range is a mean over photon energy.", "The lowest plasmon is taken as the first energy at which ε₁ rises through zero with an ε₂ under 2, or under 5 if that zero is sharp. The strongest peak of energy loss can lie far higher. Over 8 eV ε₁ often grazes zero, so the plasmon can be many eV wide, and another zero could have counted. Its energy hasn't been tested against measurement."], "structure": {"cell": {"a": 3.966, "c": 15.837}, "sites": [["Sc", "1a", 0, 0, 0], ["Sc", "2g", 0, 0, 0.2523], ["Mg", "1b", 0, 0, 0.5], ["Pd", "1c", 0.5, 0.5, 0], ["Pd", "1d", 0.5, 0.5, 0.5], ["Pd", "2h", 0.5, 0.5, 0.2505], ["Pd", "4i", 0, 0.5, 0.1254], ["Pd", "4i", 0, 0.5, 0.3762]], "relaxed_in": "r²SCAN", "starting_structure": "a calculated one from the Alexandria database"}, "values": {"unscreened_plasma_energy_of_free_electrons_eV": 4.46, "least_unscreened_plasma_energy_over_polarisations_eV": 3.88, "polarisation_of_plasmon_and_onset": "across c", "lowest_plasmon_eV": 8.92, "interband_onset_eV": null, "reflectance_percent": {"450 nm": 70, "550 nm": 59, "633 nm": 49, "650 nm": 48}, "permittivity_at_633_nm": {"ε1": 18, "ε2": 20}, "interband_ε2": {"0.5 eV": 48, "0.75 eV": 19, "1 eV": 10, "1.25 eV": 11, "1.5 eV": 14, "2 eV": 22, "3 eV": 12, "5 eV": 6.8}, "colour_CIELAB": {"L*": 81, "a*": -4, "b*": -9, "C*": 10}, "sunlight_absorbed_by_an_opaque_piece_percent": 43, "daylight_through_a_10_nm_film_percent": 12, "width_of_hyperbolic_range_eV": 0.0, "absorption_of_a_small_sphere_in_water_um2_per_um3": {"400 to 700 nm": 10, "700 to 1350 nm": 7.2}, "mean_interband_ε2_from_800_to_2500_nm": 17}, "ground_state": {"method": "r²SCAN", "program": "dft", "energy_above_hull_meV_per_atom": 3, "magnetic_order": "none"}, "notes_on_the_results": {"notes": ["The free electrons' plasma energy is 4.46 eV (4.7 across c and 3.9 along c). The plasmon is given for light polarised across c, where the crystal conducts best. That polarisation's ε₁ first rises through zero at 1.19 eV, but with an ε₂ of 12 that is too damped to count as a plasmon. The lowest zero that is sharp, or has little loss, is the plasmon at 8.92 eV.", "Up to 8 eV, the mean ε₂ of the transitions between bands has local peaks of 40 at 2.4 eV and 15 at 4.0 eV. For light polarised across c, the ε₂ of the transitions between bands is already over 1 at 0.3 eV, the lowest energy that is looked at, so no onset is given. A clear window, in which it stays under 1 just above the plasmon, is looked for only where the plasmon lies under 5 eV.", "Between 0.5 and 5 eV, a small sphere of it in water absorbs with its most prominent peak at 1.14 eV, where its cross-section for each volume is 10 μm² per μm³ and ε is −2.2 + 12i. By 5 eV that cross-section has risen further, to 78. The sphere's plasmon needs ε₁ near −3.5 and a small ε₂."]}, "run_times": {"this_property": ["r²SCAN single point with independent-particle optics (16 atoms, 256 k-points, 128-point k-mesh for the optics, 283 bands, k·p interpolation between the k-points): 8.1 min on 4 vCPUs (Intel Xeon)."]}}